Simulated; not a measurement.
{"material": "amorphous Si₀.₆Zr₀.₄O₁.₄₅N₀.₃₆ on GaN", "family": "amorphous insulators on GaN and silicon carbide", "design": {"channel": "GaN", "host": "Si", "guest": "Zr", "share": 0.4, "nitrogen": 0.2}, "what": "one periodic stack of amorphous Si₀.₆Zr₀.₄O₁.₄₅N₀.₃₆ and GaN(0001), with two interfaces", "formula": "Ga120Zr16H18N136O65Si24", "method": "Quenched from the melt with the learned potential PET-MAD, and partly relaxed in r²SCAN with the channel's inner planes held. The barriers use this stack's line-up, HSE06 edges for the channel, and dielectric-dependent PBE0 edges for the vibrating glass. The channel is two mirrored halves, whose backs are capped with hydrogen and face each other across a gap.", "check_against_measurements": {"summary": "Barriers for holes were compared with 18 photoemission values from three groups, mostly of simple oxides on GaN. A change of insulator within one group's values was 0.63 eV off, against 1.03 eV for predicting no change, but among the metal oxides alone it was hardly better than predicting no change. Barriers for electrons failed the same check (1.6 eV off, no better than no change), and oxynitrides, the interface's own dipole and the other properties are unchecked.", "properties": {"barrier for holes": {"bar": "missed, with an error in a change of 0.63 eV, where 0.5 was allowed and predicting no change gives 1.03", "least_change_taken_as_resolved": "0.65 eV"}}, "failed": {"barrier for electrons": "an error in a change of 1.63 eV, against a bar of 0.50 and 1.60 for predicting no change"}}, "known_limit": "Against 12 measured cases on GaN and SiC, ten of this method's conduction edges were within about 0.8 eV, as often high as low. MgO's was about 3 eV too low, and that of an oxide of Al and Ti 1.5 eV too high. So a change in the barrier for electrons between insulators was no better than predicting none.", "caveats": ["By our own rule, a cell is partly crystallised if its cations' strongest Bragg peak is over half a perfect crystal's. Glassy ones have 0.15 to 0.4 of it, and some lie between.", "The hybrid's gaps of these glasses can miss those of real films by about 2 eV either way. Silica's is 9.9 eV against a measured 8.9 (Afanas'ev and Stesmans, 2000), and MgO's barriers on GaN are 2.3 eV for holes and 0.1 for electrons, against a measured 1.2 and 2.8 (Supardan and colleagues, 2019)."], "against_photoemission": "This very pair wasn't compared. In the check's SiO₂ on GaN, the barrier for holes is within 0.1 eV of the median of 2 series of measurements (whose values span 1.2 eV). Nitrogen moves the valence edge, and this design may miss by another amount.", "quench_ps": 13.8, "partly_crystallised": false, "strongest_bragg_peak_of_the_cations": 0.193, "barriers_ev": {"electrons": 3.026, "holes": -0.292}, "r2scan_gap_at_one_k_point_ev": 1.012, "largest_force_left_ev_angstrom": 0.057, "structure_from_learned_potential": {"lattice_angstrom": [[9.567, 5.524, 0.0], [-9.567, 5.524, 0.0], [0.0, 0.0, 45.92]], "sites_fractional": [["Ga", 0.0053, 0.5083, 0.6061], ["Ga", 0.1551, 0.8277, 0.6078], ["Ga", 0.0012, 0.9997, 0.612], ["Ga", 0.1723, 0.3414, 0.6099], ["Ga", 0.332, 0.6681, 0.6092], ["Ga", 0.3344, 0.1716, 0.6136], ["Ga", 0.4999, 0.5113, 0.6132], ["Ga", 0.6796, 0.8339, 0.609], ["Ga", 0.5002, 0.0023, 0.6112], ["Ga", 0.6638, 0.3356, 0.6127], ["Ga", 0.8386, 0.6759, 0.6062], ["Ga", 0.8247, 0.16, 0.6108], ["N", 0.1683, 0.6707, 0.5941], ["N", 0.329, 0.9995, 0.5993], ["N", 0.1679, 0.1711, 0.5984], ["N", 0.3343, 0.5031, 0.5953], ["N", 0.5057, 0.8357, 0.5988], ["N", 0.4974, 0.3393, 0.5987], ["N", 0.6659, 0.6612, 0.5945], ["N", 0.8402, 0.0039, 0.5959], ["N", 0.6641, 0.1703, 0.5967], ["N", 0.8346, 0.5031, 0.5977], ["N", 0.9977, 0.8409, 0.5933], ["N", 0.9976, 0.334, 0.5997], ["Ga", 0.1677, 0.6676, 0.5524], ["Ga", 0.3334, 0.0012, 0.5551], ["Ga", 0.1671, 0.1665, 0.5552], ["Ga", 0.3344, 0.5001, 0.5538], ["Ga", 0.5011, 0.834, 0.5548], ["Ga", 0.4992, 0.3347, 0.5557], ["Ga", 0.6651, 0.6649, 0.553], ["Ga", 0.835, 0.0003, 0.554], ["Ga", 0.6663, 0.1674, 0.5545], ["Ga", 0.8319, 0.4994, 0.5538], ["Ga", 0.9996, 0.8351, 0.5523], ["Ga", 0.9997, 0.332, 0.5544], ["N", 0.0, 0.5, 0.5405], ["N", 0.1667, 0.8333, 0.5405], ["N", 0.0, 0.0, 0.5405], ["N", 0.1667, 0.3333, 0.5405], ["N", 0.3333, 0.6667, 0.5405], ["N", 0.3333, 0.1667, 0.5405], ["N", 0.5, 0.5, 0.5405], ["N", 0.6667, 0.8333, 0.5405], ["N", 0.5, 0.0, 0.5405], ["N", 0.6667, 0.3333, 0.5405], ["N", 0.8333, 0.6667, 0.5405], ["N", 0.8333, 0.1667, 0.5405], ["Ga", 0.0, 0.5, 0.4979], ["Ga", 0.1667, 0.8333, 0.4979], ["Ga", 0.0, 0.0, 0.4979], ["Ga", 0.1667, 0.3333, 0.4979], ["Ga", 0.3333, 0.6667, 0.4979], ["Ga", 0.3333, 0.1667, 0.4979], ["Ga", 0.5, 0.5, 0.4979], ["Ga", 0.6667, 0.8333, 0.4979], ["Ga", 0.5, 0.0, 0.4979], ["Ga", 0.6667, 0.3333, 0.4979], ["Ga", 0.8333, 0.6667, 0.4979], ["Ga", 0.8333, 0.1667, 0.4979], ["N", 0.1667, 0.6667, 0.4839], ["N", 0.3333, 1.0, 0.4839], ["N", 0.1667, 0.1667, 0.4839], ["N", 0.3333, 0.5, 0.4839], ["N", 0.5, 0.8333, 0.4839], ["N", 0.5, 0.3333, 0.4839], ["N", 0.6667, 0.6667, 0.4839], ["N", 0.8333, 1.0, 0.4839], ["N", 0.6667, 0.1667, 0.4839], ["N", 0.8333, 0.5, 0.4839], ["N", 0.0, 0.8333, 0.4839], ["N", 1.0, 0.3333, 0.4839], ["Ga", 0.1667, 0.6667, 0.4413], ["Ga", 0.3333, 1.0, 0.4413], ["Ga", 0.1667, 0.1667, 0.4413], ["Ga", 0.3333, 0.5, 0.4413], ["Ga", 0.5, 0.8333, 0.4413], ["Ga", 0.5, 0.3333, 0.4413], ["Ga", 0.6667, 0.6667, 0.4413], ["Ga", 0.8333, 1.0, 0.4413], ["Ga", 0.6667, 0.1667, 0.4413], ["Ga", 0.8333, 0.5, 0.4413], ["Ga", 0.0, 0.8333, 0.4413], ["Ga", 1.0, 0.3333, 0.4413], ["N", 0.0, 0.5, 0.4274], ["N", 0.1667, 0.8333, 0.4274], ["N", 0.0, 0.0, 0.4274], ["N", 0.1667, 0.3333, 0.4274], ["N", 0.3333, 0.6667, 0.4274], ["N", 0.3333, 0.1667, 0.4274], ["N", 0.5, 0.5, 0.4274], ["N", 0.6667, 0.8333, 0.4274], ["N", 0.5, 0.0, 0.4274], ["N", 0.6667, 0.3333, 0.4274], ["N", 0.8333, 0.6667, 0.4274], ["N", 0.8333, 0.1667, 0.4274], ["Ga", 0.0, 0.5, 0.3848], ["Ga", 0.1667, 0.8333, 0.3848], ["Ga", 0.0, 0.0, 0.3848], ["Ga", 0.1667, 0.3333, 0.3848], ["Ga", 0.3333, 0.6667, 0.3848], ["Ga", 0.3333, 0.1667, 0.3848], ["Ga", 0.5, 0.5, 0.3848], ["Ga", 0.6667, 0.8333, 0.3848], ["Ga", 0.5, 0.0, 0.3848], ["Ga", 0.6667, 0.3333, 0.3848], ["Ga", 0.8333, 0.6667, 0.3848], ["Ga", 0.8333, 0.1667, 0.3848], ["N", 0.1667, 0.6667, 0.3708], ["N", 0.3333, 1.0, 0.3708], ["N", 0.1667, 0.1667, 0.3708], ["N", 0.3333, 0.5, 0.3708], ["N", 0.5, 0.8333, 0.3708], ["N", 0.5, 0.3333, 0.3708], ["N", 0.6667, 0.6667, 0.3708], ["N", 0.8333, 1.0, 0.3708], ["N", 0.6667, 0.1667, 0.3708], ["N", 0.8333, 0.5, 0.3708], ["N", 0.0, 0.8333, 0.3708], ["N", 1.0, 0.3333, 0.3708], ["H", 0.3333, 1.0, 0.3486], ["H", 0.1667, 0.1667, 0.3486], ["H", 0.3333, 0.5, 0.3486], ["H", 0.5, 0.8333, 0.3486], ["H", 0.6667, 0.6667, 0.3486], ["H", 0.6667, 0.1667, 0.3486], ["H", 0.8333, 0.5, 0.3486], ["H", 0.0, 0.8333, 0.3486], ["H", 1.0, 0.3333, 0.3486], ["Ga", 0.0006, 0.5003, 0.9994], ["Ga", 0.1691, 0.8335, 0.9956], ["Ga", 0.0008, 0.0063, 0.998], ["Ga", 0.1636, 0.3292, 0.0074], ["Ga", 0.3316, 0.6681, 0.0041], ["Ga", 0.336, 0.165, 0.0011], ["Ga", 0.4962, 0.495, 0.003], ["Ga", 0.6576, 0.8221, 0.9989], ["Ga", 0.5024, 0.0033, 0.9982], ["Ga", 0.6738, 0.3313, 0.9984], ["Ga", 0.8305, 0.6627, 0.9997], ["Ga", 0.8288, 0.1593, 0.0002], ["N", 0.1652, 0.6684, 0.0145], ["N", 0.3324, 0.997, 0.0129], ["N", 0.1692, 0.1658, 0.0154], ["N", 0.3304, 0.4992, 0.0158], ["N", 0.4994, 0.8351, 0.0138], ["N", 0.5045, 0.3325, 0.0135], ["N", 0.6635, 0.6614, 0.0147], ["N", 0.8276, 0.99, 0.0129], ["N", 0.6663, 0.1648, 0.0152], ["N", 0.8364, 0.4999, 0.0141], ["N", 0.0013, 0.8362, 0.0105], ["N", 0.9967, 0.3301, 0.0136], ["Ga", 0.1655, 0.6675, 0.0567], ["Ga", 0.3333, 0.9983, 0.0557], ["Ga", 0.1669, 0.1646, 0.0577], ["Ga", 0.3341, 0.5009, 0.0585], ["Ga", 0.5015, 0.8356, 0.0565], ["Ga", 0.5016, 0.3328, 0.0565], ["Ga", 0.6673, 0.667, 0.0569], ["Ga", 0.8325, 0.9983, 0.0558], ["Ga", 0.666, 0.1664, 0.0566], ["Ga", 0.8332, 0.4996, 0.0563], ["Ga", 0.001, 0.8339, 0.0549], ["Ga", 0.9974, 0.3331, 0.0571], ["N", 0.0, 0.5, 0.0705], ["N", 0.1667, 0.8333, 0.0705], ["N", 0.0, 0.0, 0.0705], ["N", 0.1667, 0.3333, 0.0705], ["N", 0.3333, 0.6667, 0.0705], ["N", 0.3333, 0.1667, 0.0705], ["N", 0.5, 0.5, 0.0705], ["N", 0.6667, 0.8333, 0.0705], ["N", 0.5, 0.0, 0.0705], ["N", 0.6667, 0.3333, 0.0705], ["N", 0.8333, 0.6667, 0.0705], ["N", 0.8333, 0.1667, 0.0705], ["Ga", 0.0, 0.5, 0.1131], ["Ga", 0.1667, 0.8333, 0.1131], ["Ga", 0.0, 0.0, 0.1131], ["Ga", 0.1667, 0.3333, 0.1131], ["Ga", 0.3333, 0.6667, 0.1131], ["Ga", 0.3333, 0.1667, 0.1131], ["Ga", 0.5, 0.5, 0.1131], ["Ga", 0.6667, 0.8333, 0.1131], ["Ga", 0.5, 0.0, 0.1131], ["Ga", 0.6667, 0.3333, 0.1131], ["Ga", 0.8333, 0.6667, 0.1131], ["Ga", 0.8333, 0.1667, 0.1131], ["N", 0.1667, 0.6667, 0.1271], ["N", 0.3333, 1.0, 0.1271], ["N", 0.1667, 0.1667, 0.1271], ["N", 0.3333, 0.5, 0.1271], ["N", 0.5, 0.8333, 0.1271], ["N", 0.5, 0.3333, 0.1271], ["N", 0.6667, 0.6667, 0.1271], ["N", 0.8333, 1.0, 0.1271], ["N", 0.6667, 0.1667, 0.1271], ["N", 0.8333, 0.5, 0.1271], ["N", 0.0, 0.8333, 0.1271], ["N", 1.0, 0.3333, 0.1271], ["Ga", 0.1667, 0.6667, 0.1697], ["Ga", 0.3333, 1.0, 0.1697], ["Ga", 0.1667, 0.1667, 0.1697], ["Ga", 0.3333, 0.5, 0.1697], ["Ga", 0.5, 0.8333, 0.1697], ["Ga", 0.5, 0.3333, 0.1697], ["Ga", 0.6667, 0.6667, 0.1697], ["Ga", 0.8333, 1.0, 0.1697], ["Ga", 0.6667, 0.1667, 0.1697], ["Ga", 0.8333, 0.5, 0.1697], ["Ga", 0.0, 0.8333, 0.1697], ["Ga", 1.0, 0.3333, 0.1697], ["N", 0.0, 0.5, 0.1836], ["N", 0.1667, 0.8333, 0.1836], ["N", 0.0, 0.0, 0.1836], ["N", 0.1667, 0.3333, 0.1836], ["N", 0.3333, 0.6667, 0.1836], ["N", 0.3333, 0.1667, 0.1836], ["N", 0.5, 0.5, 0.1836], ["N", 0.6667, 0.8333, 0.1836], ["N", 0.5, 0.0, 0.1836], ["N", 0.6667, 0.3333, 0.1836], ["N", 0.8333, 0.6667, 0.1836], ["N", 0.8333, 0.1667, 0.1836], ["Ga", 0.0, 0.5, 0.2262], ["Ga", 0.1667, 0.8333, 0.2262], ["Ga", 0.0, 0.0, 0.2262], ["Ga", 0.1667, 0.3333, 0.2262], ["Ga", 0.3333, 0.6667, 0.2262], ["Ga", 0.3333, 0.1667, 0.2262], ["Ga", 0.5, 0.5, 0.2262], ["Ga", 0.6667, 0.8333, 0.2262], ["Ga", 0.5, 0.0, 0.2262], ["Ga", 0.6667, 0.3333, 0.2262], ["Ga", 0.8333, 0.6667, 0.2262], ["Ga", 0.8333, 0.1667, 0.2262], ["N", 0.1667, 0.6667, 0.2402], ["N", 0.3333, 1.0, 0.2402], ["N", 0.1667, 0.1667, 0.2402], ["N", 0.3333, 0.5, 0.2402], ["N", 0.5, 0.8333, 0.2402], ["N", 0.5, 0.3333, 0.2402], ["N", 0.6667, 0.6667, 0.2402], ["N", 0.8333, 1.0, 0.2402], ["N", 0.6667, 0.1667, 0.2402], ["N", 0.8333, 0.5, 0.2402], ["N", 0.0, 0.8333, 0.2402], ["N", 1.0, 0.3333, 0.2402], ["H", 0.3333, 1.0, 0.2624], ["H", 0.1667, 0.1667, 0.2624], ["H", 0.3333, 0.5, 0.2624], ["H", 0.5, 0.8333, 0.2624], ["H", 0.6667, 0.6667, 0.2624], ["H", 0.6667, 0.1667, 0.2624], ["H", 0.8333, 0.5, 0.2624], ["H", 0.0, 0.8333, 0.2624], ["H", 1.0, 0.3333, 0.2624], ["N", 0.4858, 0.582, 0.6517], ["O", 0.6771, 0.6806, 0.6966], ["O", 0.0316, 0.0976, 0.9628], ["O", 0.8873, 0.9102, 0.7231], ["O", 0.5922, 0.7401, 0.9622], ["O", 0.9639, 0.1539, 0.6966], ["Si", 0.0539, 0.8454, 0.6654], ["O", 0.287, 0.2854, 0.7617], ["N", 0.4224, 0.4018, 0.8722], ["O", 0.489, 0.1805, 0.8482], ["Si", 0.5318, 0.557, 0.8889], ["N", 0.7849, 0.1431, 0.861], ["Si", 0.2394, 0.5792, 0.8181], ["O", 0.0527, 0.6269, 0.7458], ["O", 0.3477, 0.5446, 0.7583], ["Si", 0.9954, 0.0794, 0.7237], ["Si", 0.8308, 0.7543, 0.7135], ["O", 0.6687, 0.1274, 0.6958], ["Si", 0.3679, 0.3105, 0.9415], ["Zr", 0.6923, 0.2994, 0.7919], ["Zr", 0.8694, 0.2874, 0.7191], ["O", 0.1432, 0.8763, 0.821], ["O", 0.6886, 0.6087, 0.902], ["O", 0.2582, 0.2029, 0.8251], ["O", 0.5854, 0.6699, 0.8623], ["O", 0.2104, 0.3602, 0.6515], ["O", 0.4609, 0.4591, 0.7998], ["N", 0.1157, 0.8103, 0.8831], ["O", 0.3115, 0.7895, 0.7191], ["Si", 0.8905, 0.5286, 0.7373], ["O", 0.2287, 0.1086, 0.8792], ["N", 0.1933, 0.8151, 0.9549], ["N", 0.656, 0.3452, 0.6527], ["O", 0.409, 0.6926, 0.8294], ["O", 0.3304, 0.1757, 0.9614], ["O", 0.4215, 0.9401, 0.8367], ["Zr", 0.56, 0.0599, 0.8712], ["Si", 0.2606, 0.27, 0.883], ["Si", 0.689, 0.8175, 0.7955], ["O", 0.7806, 0.09, 0.6476], ["N", 0.7017, 0.3191, 0.9583], ["O", 0.3067, 0.541, 0.6978], ["Si", 0.4522, 0.6218, 0.948], ["O", 0.8077, 0.1436, 0.9611], ["Zr", 0.227, 0.5872, 0.7347], ["O", 0.977, 0.1392, 0.7543], ["O", 0.6929, 0.6787, 0.8039], ["O", 0.0243, 0.9557, 0.9168], ["Si", 0.2615, 0.9009, 0.7156], ["Si", 0.8013, 0.0862, 0.8281], ["O", 0.8626, 0.7085, 0.8471], ["Si", 0.9833, 0.0547, 0.7842], ["Zr", 0.4349, 0.8629, 0.797], ["Zr", 0.2155, 0.9421, 0.9169], ["O", 0.7896, 0.6251, 0.9612], ["N", 0.7045, 0.4472, 0.8207], ["Si", 0.7965, 0.6238, 0.816], ["N", 0.8752, 0.4615, 0.7014], ["Si", 0.3163, 0.5298, 0.664], ["O", 0.0475, 0.525, 0.9607], ["N", 0.2075, 0.4136, 0.8078], ["Si", 0.551, 0.7855, 0.8506], ["Zr", 0.1211, 0.7881, 0.7812], ["O", 0.5672, 0.8136, 0.7754], ["Si", 0.6481, 0.0225, 0.6691], ["Zr", 0.7294, 0.4822, 0.9322], ["Zr", 0.2725, 0.9995, 0.8486], ["Zr", 0.9075, 0.7583, 0.8874], ["Si", 0.1839, 0.6599, 0.9476], ["N", 0.8071, 0.3712, 0.7547], ["O", 0.4477, 0.5964, 0.9137], ["O", 0.1988, 0.8965, 0.6826], ["O", 0.7474, 0.7944, 0.6436], ["O", 0.1423, 0.2849, 0.8634], ["O", 0.7307, 0.1448, 0.8041], ["O", 0.064, 0.3986, 0.7275], ["N", 0.0492, 0.9883, 0.6516], ["O", 0.2095, 0.6428, 0.9138], ["O", 0.3941, 0.0142, 0.8962], ["Si", 0.3275, 0.4243, 0.7806], ["O", 0.5137, 0.3702, 0.925], ["O", 0.1534, 0.8944, 0.7401], ["O", 0.1544, 0.1149, 0.7148], ["O", 0.1396, 0.5672, 0.8449], ["O", 0.3854, 0.0685, 0.7181], ["O", 0.0386, 0.7349, 0.6401], ["O", 0.5632, 0.3477, 0.7056], ["O", 0.1101, 0.0245, 0.7789], ["O", 0.5363, 0.8692, 0.8773], ["O", 0.9377, 0.1342, 0.9092], ["O", 0.2574, 0.6149, 0.6455], ["Zr", 0.7245, 0.4885, 0.6841], ["O", 0.9564, 0.3765, 0.8934], ["Si", 0.622, 0.7292, 0.6676], ["Zr", 0.1549, 0.1709, 0.6735], ["N", 0.6802, 0.9018, 0.8268], ["O", 0.8969, 0.5804, 0.903], ["O", 0.8119, 0.6268, 0.734], ["O", 0.4913, 0.2279, 0.7844], ["O", 0.325, 0.6479, 0.9614], ["Si", 0.1437, 0.2592, 0.8283], ["Si", 0.6819, 0.1619, 0.9482], ["Si", 0.8608, 0.2096, 0.8934], ["O", 0.3429, 0.9575, 0.7777], ["O", 0.5129, 0.021, 0.652], ["O", 0.8389, 0.9117, 0.7806], ["O", 0.9196, 0.6647, 0.7923], ["N", 0.9752, 0.1325, 0.8162], ["N", 0.2388, 0.6844, 0.7903], ["Si", 0.0489, 0.1115, 0.9281], ["O", 0.5318, 0.0312, 0.9586], ["N", 0.2202, 0.2575, 0.9202], ["Zr", 0.5024, 0.1847, 0.6807], ["O", 0.4097, 0.4607, 0.9625], ["Zr", 0.4858, 0.3514, 0.8309], ["Zr", 0.068, 0.5804, 0.8835], ["Zr", 0.308, 0.1177, 0.7597], ["O", 0.3403, 0.1853, 0.6556], ["O", 0.9209, 0.7443, 0.6862], ["O", 0.7062, 0.1643, 0.9116], ["O", 0.5975, 0.8588, 0.6764]]}, "structure_after_r2scan": {"lattice_angstrom": [[9.567, 5.524, 0.0], [-9.567, 5.524, 0.0], [0.0, 0.0, 45.92]], "sites_fractional": [["Ga", 0.0067, 0.5081, 0.6073], ["Ga", 0.1543, 0.8272, 0.6081], ["Ga", 0.0025, 0.9998, 0.6124], ["Ga", 0.1729, 0.3411, 0.6105], ["Ga", 0.3319, 0.6672, 0.61], ["Ga", 0.3359, 0.1721, 0.6143], ["Ga", 0.5008, 0.5125, 0.6138], ["Ga", 0.6803, 0.8328, 0.61], ["Ga", 0.5008, 0.0021, 0.6119], ["Ga", 0.6652, 0.3365, 0.6134], ["Ga", 0.8428, 0.6764, 0.6078], ["Ga", 0.8243, 0.1592, 0.6112], ["N", 0.1692, 0.6712, 0.5945], ["N", 0.3295, 0.9991, 0.5995], ["N", 0.1692, 0.1713, 0.5985], ["N", 0.3346, 0.503, 0.5956], ["N", 0.5061, 0.835, 0.5991], ["N", 0.4981, 0.3397, 0.5989], ["N", 0.6687, 0.6616, 0.5952], ["N", 0.8401, 0.003, 0.5962], ["N", 0.6642, 0.1698, 0.5969], ["N", 0.8364, 0.5031, 0.5976], ["N", 0.9992, 0.842, 0.5933], ["N", 0.998, 0.3333, 0.5997], ["Ga", 0.1677, 0.6676, 0.5528], ["Ga", 0.3334, 0.0011, 0.5554], ["Ga", 0.1672, 0.1666, 0.5555], ["Ga", 0.3344, 0.5001, 0.5541], ["Ga", 0.5013, 0.8339, 0.5553], ["Ga", 0.4992, 0.3349, 0.5561], ["Ga", 0.6656, 0.6648, 0.5537], ["Ga", 0.835, 0.0001, 0.5544], ["Ga", 0.6663, 0.1675, 0.5548], ["Ga", 0.8321, 0.4996, 0.5543], ["Ga", 0.9994, 0.8349, 0.5525], ["Ga", 0.9997, 0.3321, 0.5548], ["N", 0.0, 0.5, 0.5405], ["N", 0.1667, 0.8333, 0.5405], ["N", 0.0, 0.0, 0.5405], ["N", 0.1667, 0.3333, 0.5405], ["N", 0.3333, 0.6667, 0.5405], ["N", 0.3333, 0.1667, 0.5405], ["N", 0.5, 0.5, 0.5405], ["N", 0.6667, 0.8333, 0.5405], ["N", 0.5, 0.0, 0.5405], ["N", 0.6667, 0.3333, 0.5405], ["N", 0.8333, 0.6667, 0.5405], ["N", 0.8333, 0.1667, 0.5405], ["Ga", 0.0, 0.5, 0.4979], ["Ga", 0.1667, 0.8333, 0.4979], ["Ga", 0.0, 0.0, 0.4979], ["Ga", 0.1667, 0.3333, 0.4979], ["Ga", 0.3333, 0.6667, 0.4979], ["Ga", 0.3333, 0.1667, 0.4979], ["Ga", 0.5, 0.5, 0.4979], ["Ga", 0.6667, 0.8333, 0.4979], ["Ga", 0.5, 0.0, 0.4979], ["Ga", 0.6667, 0.3333, 0.4979], ["Ga", 0.8333, 0.6667, 0.4979], ["Ga", 0.8333, 0.1667, 0.4979], ["N", 0.1667, 0.6667, 0.4839], ["N", 0.3333, 1.0, 0.4839], ["N", 0.1667, 0.1667, 0.4839], ["N", 0.3333, 0.5, 0.4839], ["N", 0.5, 0.8333, 0.4839], ["N", 0.5, 0.3333, 0.4839], ["N", 0.6667, 0.6667, 0.4839], ["N", 0.8333, 1.0, 0.4839], ["N", 0.6667, 0.1667, 0.4839], ["N", 0.8333, 0.5, 0.4839], ["N", 0.0, 0.8333, 0.4839], ["N", 1.0, 0.3333, 0.4839], ["Ga", 0.1667, 0.6667, 0.4413], ["Ga", 0.3333, 1.0, 0.4413], ["Ga", 0.1667, 0.1667, 0.4413], ["Ga", 0.3333, 0.5, 0.4413], ["Ga", 0.5, 0.8333, 0.4413], ["Ga", 0.5, 0.3333, 0.4413], ["Ga", 0.6667, 0.6667, 0.4413], ["Ga", 0.8333, 1.0, 0.4413], ["Ga", 0.6667, 0.1667, 0.4413], ["Ga", 0.8333, 0.5, 0.4413], ["Ga", 0.0, 0.8333, 0.4413], ["Ga", 1.0, 0.3333, 0.4413], ["N", 0.0, 0.5, 0.4274], ["N", 0.1667, 0.8333, 0.4274], ["N", 0.0, 0.0, 0.4274], ["N", 0.1667, 0.3333, 0.4274], ["N", 0.3333, 0.6667, 0.4274], ["N", 0.3333, 0.1667, 0.4274], ["N", 0.5, 0.5, 0.4274], ["N", 0.6667, 0.8333, 0.4274], ["N", 0.5, 0.0, 0.4274], ["N", 0.6667, 0.3333, 0.4274], ["N", 0.8333, 0.6667, 0.4274], ["N", 0.8333, 0.1667, 0.4274], ["Ga", 0.0, 0.5, 0.3848], ["Ga", 0.1667, 0.8333, 0.3848], ["Ga", 0.0, 0.0, 0.3848], ["Ga", 0.1667, 0.3333, 0.3848], ["Ga", 0.3333, 0.6667, 0.3848], ["Ga", 0.3333, 0.1667, 0.3848], ["Ga", 0.5, 0.5, 0.3848], ["Ga", 0.6667, 0.8333, 0.3848], ["Ga", 0.5, 0.0, 0.3848], ["Ga", 0.6667, 0.3333, 0.3848], ["Ga", 0.8333, 0.6667, 0.3848], ["Ga", 0.8333, 0.1667, 0.3848], ["N", 0.1667, 0.6667, 0.3708], ["N", 0.3333, 1.0, 0.3708], ["N", 0.1667, 0.1667, 0.3708], ["N", 0.3333, 0.5, 0.3708], ["N", 0.5, 0.8333, 0.3708], ["N", 0.5, 0.3333, 0.3708], ["N", 0.6667, 0.6667, 0.3708], ["N", 0.8333, 1.0, 0.3708], ["N", 0.6667, 0.1667, 0.3708], ["N", 0.8333, 0.5, 0.3708], ["N", 0.0, 0.8333, 0.3708], ["N", 1.0, 0.3333, 0.3708], ["H", 0.3333, 1.0, 0.3486], ["H", 0.1667, 0.1667, 0.3486], ["H", 0.3333, 0.5, 0.3486], ["H", 0.5, 0.8333, 0.3486], ["H", 0.6667, 0.6667, 0.3486], ["H", 0.6667, 0.1667, 0.3486], ["H", 0.8333, 0.5, 0.3486], ["H", 0.0, 0.8333, 0.3486], ["H", 1.0, 0.3333, 0.3486], ["Ga", 0.0008, 0.4993, 0.9995], ["Ga", 0.1689, 0.8321, 0.9954], ["Ga", 0.0009, 0.0059, 0.9982], ["Ga", 0.1637, 0.328, 0.0061], ["Ga", 0.3313, 0.6675, 0.0037], ["Ga", 0.3356, 0.1643, 0.0013], ["Ga", 0.496, 0.4947, 0.0025], ["Ga", 0.6573, 0.8212, 0.9989], ["Ga", 0.5019, 0.0026, 0.9982], ["Ga", 0.6738, 0.3304, 0.9982], ["Ga", 0.83, 0.661, 0.9993], ["Ga", 0.8281, 0.1579, 1.0], ["N", 0.1656, 0.6677, 0.0147], ["N", 0.3323, 0.9963, 0.0131], ["N", 0.1691, 0.1652, 0.0156], ["N", 0.3303, 0.4987, 0.0157], ["N", 0.4993, 0.8345, 0.0138], ["N", 0.5042, 0.3326, 0.0136], ["N", 0.6635, 0.6605, 0.0147], ["N", 0.8274, 0.989, 0.013], ["N", 0.666, 0.1639, 0.0154], ["N", 0.8366, 0.499, 0.0142], ["N", 0.0007, 0.8351, 0.0106], ["N", 0.9967, 0.3285, 0.0136], ["Ga", 0.1657, 0.6676, 0.0565], ["Ga", 0.3332, 0.9982, 0.0556], ["Ga", 0.1669, 0.165, 0.0576], ["Ga", 0.3338, 0.5007, 0.0581], ["Ga", 0.5014, 0.8355, 0.0563], ["Ga", 0.5017, 0.333, 0.0563], ["Ga", 0.6673, 0.6668, 0.0567], ["Ga", 0.8323, 0.998, 0.0557], ["Ga", 0.666, 0.1664, 0.0565], ["Ga", 0.8332, 0.4996, 0.0561], ["Ga", 0.0008, 0.8337, 0.0546], ["Ga", 0.9977, 0.3329, 0.0567], ["N", 0.0, 0.5, 0.0705], ["N", 0.1667, 0.8333, 0.0705], ["N", 0.0, 0.0, 0.0705], ["N", 0.1667, 0.3333, 0.0705], ["N", 0.3333, 0.6667, 0.0705], ["N", 0.3333, 0.1667, 0.0705], ["N", 0.5, 0.5, 0.0705], ["N", 0.6667, 0.8333, 0.0705], ["N", 0.5, 0.0, 0.0705], ["N", 0.6667, 0.3333, 0.0705], ["N", 0.8333, 0.6667, 0.0705], ["N", 0.8333, 0.1667, 0.0705], ["Ga", 0.0, 0.5, 0.1131], ["Ga", 0.1667, 0.8333, 0.1131], ["Ga", 0.0, 0.0, 0.1131], ["Ga", 0.1667, 0.3333, 0.1131], ["Ga", 0.3333, 0.6667, 0.1131], ["Ga", 0.3333, 0.1667, 0.1131], ["Ga", 0.5, 0.5, 0.1131], ["Ga", 0.6667, 0.8333, 0.1131], ["Ga", 0.5, 0.0, 0.1131], ["Ga", 0.6667, 0.3333, 0.1131], ["Ga", 0.8333, 0.6667, 0.1131], ["Ga", 0.8333, 0.1667, 0.1131], ["N", 0.1667, 0.6667, 0.1271], ["N", 0.3333, 1.0, 0.1271], ["N", 0.1667, 0.1667, 0.1271], ["N", 0.3333, 0.5, 0.1271], ["N", 0.5, 0.8333, 0.1271], ["N", 0.5, 0.3333, 0.1271], ["N", 0.6667, 0.6667, 0.1271], ["N", 0.8333, 1.0, 0.1271], ["N", 0.6667, 0.1667, 0.1271], ["N", 0.8333, 0.5, 0.1271], ["N", 0.0, 0.8333, 0.1271], ["N", 1.0, 0.3333, 0.1271], ["Ga", 0.1667, 0.6667, 0.1697], ["Ga", 0.3333, 1.0, 0.1697], ["Ga", 0.1667, 0.1667, 0.1697], ["Ga", 0.3333, 0.5, 0.1697], ["Ga", 0.5, 0.8333, 0.1697], ["Ga", 0.5, 0.3333, 0.1697], ["Ga", 0.6667, 0.6667, 0.1697], ["Ga", 0.8333, 1.0, 0.1697], ["Ga", 0.6667, 0.1667, 0.1697], ["Ga", 0.8333, 0.5, 0.1697], ["Ga", 0.0, 0.8333, 0.1697], ["Ga", 1.0, 0.3333, 0.1697], ["N", 0.0, 0.5, 0.1836], ["N", 0.1667, 0.8333, 0.1836], ["N", 0.0, 0.0, 0.1836], ["N", 0.1667, 0.3333, 0.1836], ["N", 0.3333, 0.6667, 0.1836], ["N", 0.3333, 0.1667, 0.1836], ["N", 0.5, 0.5, 0.1836], ["N", 0.6667, 0.8333, 0.1836], ["N", 0.5, 0.0, 0.1836], ["N", 0.6667, 0.3333, 0.1836], ["N", 0.8333, 0.6667, 0.1836], ["N", 0.8333, 0.1667, 0.1836], ["Ga", 0.0, 0.5, 0.2262], ["Ga", 0.1667, 0.8333, 0.2262], ["Ga", 0.0, 0.0, 0.2262], ["Ga", 0.1667, 0.3333, 0.2262], ["Ga", 0.3333, 0.6667, 0.2262], ["Ga", 0.3333, 0.1667, 0.2262], ["Ga", 0.5, 0.5, 0.2262], ["Ga", 0.6667, 0.8333, 0.2262], ["Ga", 0.5, 0.0, 0.2262], ["Ga", 0.6667, 0.3333, 0.2262], ["Ga", 0.8333, 0.6667, 0.2262], ["Ga", 0.8333, 0.1667, 0.2262], ["N", 0.1667, 0.6667, 0.2402], ["N", 0.3333, 1.0, 0.2402], ["N", 0.1667, 0.1667, 0.2402], ["N", 0.3333, 0.5, 0.2402], ["N", 0.5, 0.8333, 0.2402], ["N", 0.5, 0.3333, 0.2402], ["N", 0.6667, 0.6667, 0.2402], ["N", 0.8333, 1.0, 0.2402], ["N", 0.6667, 0.1667, 0.2402], ["N", 0.8333, 0.5, 0.2402], ["N", 0.0, 0.8333, 0.2402], ["N", 1.0, 0.3333, 0.2402], ["H", 0.3333, 1.0, 0.2624], ["H", 0.1667, 0.1667, 0.2624], ["H", 0.3333, 0.5, 0.2624], ["H", 0.5, 0.8333, 0.2624], ["H", 0.6667, 0.6667, 0.2624], ["H", 0.6667, 0.1667, 0.2624], ["H", 0.8333, 0.5, 0.2624], ["H", 0.0, 0.8333, 0.2624], ["H", 1.0, 0.3333, 0.2624], ["N", 0.4817, 0.5824, 0.6522], ["O", 0.6723, 0.6784, 0.6977], ["O", 0.0309, 0.1001, 0.9636], ["O", 0.8868, 0.909, 0.7229], ["O", 0.5885, 0.7354, 0.9627], ["O", 0.9665, 0.1542, 0.6971], ["Si", 0.0465, 0.839, 0.6657], ["O", 0.2825, 0.2781, 0.7626], ["N", 0.4201, 0.397, 0.8733], ["O", 0.4896, 0.1769, 0.8475], ["Si", 0.5289, 0.5545, 0.889], ["N", 0.7824, 0.1366, 0.8615], ["Si", 0.2349, 0.5732, 0.8179], ["O", 0.0512, 0.6255, 0.7463], ["O", 0.3473, 0.5384, 0.7588], ["Si", 0.9964, 0.0779, 0.7241], ["Si", 0.8267, 0.7514, 0.7142], ["O", 0.6686, 0.1263, 0.6964], ["Si", 0.364, 0.3078, 0.9417], ["Zr", 0.6901, 0.2964, 0.793], ["Zr", 0.8705, 0.2848, 0.721], ["O", 0.1375, 0.869, 0.8215], ["O", 0.6853, 0.6084, 0.9025], ["O", 0.2553, 0.1942, 0.826], ["O", 0.5793, 0.6618, 0.8616], ["O", 0.2087, 0.3569, 0.6519], ["O", 0.4589, 0.4526, 0.8006], ["N", 0.1127, 0.8082, 0.8835], ["O", 0.3115, 0.7867, 0.7197], ["Si", 0.8889, 0.5267, 0.7386], ["O", 0.2328, 0.1054, 0.8808], ["N", 0.1902, 0.8124, 0.9549], ["N", 0.6599, 0.3477, 0.6532], ["O", 0.4039, 0.6871, 0.8293], ["O", 0.3272, 0.1745, 0.9619], ["O", 0.4126, 0.932, 0.8374], ["Zr", 0.5559, 0.0522, 0.8712], ["Si", 0.2583, 0.265, 0.8837], ["Si", 0.6839, 0.814, 0.7951], ["O", 0.78, 0.0885, 0.648], ["N", 0.7009, 0.3167, 0.9584], ["O", 0.3008, 0.537, 0.6984], ["Si", 0.4489, 0.6192, 0.9479], ["O", 0.8001, 0.1359, 0.9615], ["Zr", 0.2267, 0.5868, 0.7368], ["O", 0.9772, 0.1365, 0.7547], ["O", 0.6887, 0.6756, 0.8034], ["O", 0.022, 0.9538, 0.9176], ["Si", 0.258, 0.895, 0.7154], ["Si", 0.7987, 0.0815, 0.8284], ["O", 0.8562, 0.7081, 0.8471], ["Si", 0.9805, 0.0487, 0.7845], ["Zr", 0.4308, 0.8584, 0.7976], ["Zr", 0.2151, 0.9404, 0.9164], ["O", 0.7871, 0.6186, 0.9611], ["N", 0.701, 0.4447, 0.8219], ["Si", 0.7915, 0.6213, 0.8162], ["N", 0.8721, 0.4576, 0.703], ["Si", 0.3114, 0.5272, 0.6647], ["O", 0.0479, 0.5218, 0.9611], ["N", 0.2055, 0.4073, 0.8085], ["Si", 0.5462, 0.779, 0.8504], ["Zr", 0.1164, 0.7854, 0.7817], ["O", 0.5618, 0.8108, 0.7752], ["Si", 0.6478, 0.0219, 0.6696], ["Zr", 0.7271, 0.4781, 0.9317], ["Zr", 0.2702, 0.0001, 0.8477], ["Zr", 0.9046, 0.7576, 0.8874], ["Si", 0.1812, 0.6576, 0.9473], ["N", 0.8068, 0.3687, 0.7558], ["O", 0.4446, 0.5944, 0.9138], ["O", 0.19, 0.882, 0.6825], ["O", 0.7443, 0.7915, 0.6447], ["O", 0.1385, 0.2754, 0.864], ["O", 0.729, 0.1416, 0.8046], ["O", 0.0636, 0.3972, 0.7295], ["N", 0.0485, 0.9849, 0.652], ["O", 0.2044, 0.6364, 0.9136], ["O", 0.398, 0.013, 0.8975], ["Si", 0.3257, 0.418, 0.7813], ["O", 0.5112, 0.3681, 0.9259], ["O", 0.1521, 0.8915, 0.7399], ["O", 0.1545, 0.1111, 0.7148], ["O", 0.1332, 0.5601, 0.8444], ["O", 0.3821, 0.063, 0.7171], ["O", 0.0254, 0.7281, 0.6396], ["O", 0.5642, 0.3473, 0.706], ["O", 0.1059, 0.0165, 0.7792], ["O", 0.5325, 0.8616, 0.8775], ["O", 0.9331, 0.1312, 0.9103], ["O", 0.2492, 0.6083, 0.6456], ["Zr", 0.7277, 0.4896, 0.685], ["O", 0.953, 0.3729, 0.8938], ["Si", 0.6182, 0.7273, 0.6686], ["Zr", 0.1548, 0.1679, 0.6739], ["N", 0.6744, 0.8969, 0.8267], ["O", 0.8933, 0.5778, 0.9023], ["O", 0.8107, 0.6254, 0.7348], ["O", 0.492, 0.2246, 0.7833], ["O", 0.3235, 0.6476, 0.9614], ["Si", 0.1411, 0.2523, 0.8288], ["Si", 0.6775, 0.1584, 0.948], ["Si", 0.8577, 0.2059, 0.8936], ["O", 0.3389, 0.9552, 0.7788], ["O", 0.513, 0.0205, 0.6524], ["O", 0.8334, 0.9094, 0.7802], ["O", 0.9147, 0.6598, 0.7925], ["N", 0.9726, 0.1254, 0.8167], ["N", 0.2352, 0.6791, 0.79], ["Si", 0.0457, 0.109, 0.9285], ["O", 0.5272, 0.029, 0.9588], ["N", 0.2164, 0.2556, 0.9208], ["Zr", 0.5049, 0.185, 0.6815], ["O", 0.4045, 0.4577, 0.9627], ["Zr", 0.4845, 0.3493, 0.8323], ["Zr", 0.0639, 0.5758, 0.8831], ["Zr", 0.3076, 0.1134, 0.76], ["O", 0.3411, 0.1827, 0.6558], ["O", 0.9132, 0.7383, 0.6863], ["O", 0.7032, 0.1612, 0.9117], ["O", 0.5967, 0.8587, 0.6775]]}, "definitions": "The barrier for holes is the channel's valence edge less the insulator's, and that for electrons is the insulator's conduction edge less the channel's. By our own rule, the glass's valence edge passes over one filled level for every 20 anions, which in oxides usually puts it 0.2 to 0.7 eV under the highest, and with nitrogen can put it further. Its conduction edge passes over up to as many empty levels that are spread over fewer than ten atoms.", "run_times": ["r²SCAN and HSE06 on the channel's crystal (4 atoms): 11 s on 16 vCPUs (Intel Xeon).", "melt, quench and vibrations of the glass with PET-MAD, 6 runs (113 atoms): 2,945 to 4,755 s each on 4 vCPUs (AMD EPYC).", "r²SCAN relaxation of the glass in the DFT code, 6 runs (113 atoms): 124 to 334 s each on 16 vCPUs (AMD EPYC, Intel Xeon).", "levels of the glass in the DFT code, once with HSE06 and twice with dielectric-dependent PBE0, 6 runs (113 atoms): 223 to 421 s each on 16 vCPUs (AMD EPYC, Intel Xeon).", "melt and quench of the insulator on the channel with PET-MAD, 10 runs (289 atoms): 1,328 to 1,519 s each on 16 vCPUs (AMD EPYC).", "r²SCAN relaxation of the stack in the DFT code, 10 runs (379 atoms): 303 to 977 s each on 16 vCPUs (AMD EPYC, Intel Xeon)."]}